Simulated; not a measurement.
{"formula": "Cu2SbAs", "space_group": "Amm2", "property": "plasma frequency and Fermi velocity", "method": {"name": "r²SCAN", "program": "The DFT code and BoltzTraP2 26.3.1", "known_error": "In our tests on 28 metals, its plasma frequencies missed the measured ones by 13% in the median and were mostly too high, most of all in the magnets Fe and FeSn, at 1.7 and 2.6 times the measured."}, "notes": ["BoltzTraP2 interpolated the bands from 2827 irreducible k-points. The sums over the Fermi surface are at 300 K, without spin–orbit coupling. The plasma frequency is Drude's, unscreened. All electrons are taken to have one mean free path λ, which isn't calculated. Correlations that make electrons heavier are left out."], "values": {"plasma_frequency_eV": 5.96, "rms_fermi_velocity_1e5_m_per_s": 8.27, "resistivity_times_mean_free_path_1e-16_ohm_m2": 12.8, "lowest_plasma_frequency_eV": 3.0, "highest_plasma_frequency_eV": 7.64, "resistivity_times_mean_free_path_along_best_axis_1e-16_ohm_m2": 8.3, "resistivity_times_mean_free_path_along_worst_axis_1e-16_ohm_m2": 40.5}, "structure": {"cell": {"a": 4.394, "b": 4.498, "c": 7.779}, "sites": [["Cu", "2a", 0, 0, 0], ["Cu", "2b", 0.5, 0, 0.1545], ["Sb", "2a", 0, 0, 0.3365], ["As", "2b", 0.5, 0, 0.8362]], "relaxed_in": "r²SCAN", "starting_structure": "a calculated one from the Alexandria database"}, "ground_state": {"method": "r²SCAN", "program": "dft", "energy_above_hull_meV_per_atom": 95, "magnetic_order": "none"}, "notes_on_the_results": {"notes": ["The plasma frequency is 7.64 eV along b, 6.27 along a and 3.00 along c, with a root mean square of 5.96. On their own k-mesh, these sums have 0.38 states per eV and atom at the Fermi level.", "The resistivity times λ is 8.30 × 10⁻¹⁶ Ω m² along b, 11.2 along a and 40.5 along c, with a harmonic mean of 12.8."]}, "run_times": {"this_property": ["r²SCAN single point with band energies, 5 runs (4 atoms, 588 k-points): from 14 s (bands at 170 k-points) to 27 s (bands at 320 k-points) on 4 vCPUs (AMD EPYC), summing to 1.9 min.", "r²SCAN single point with band energies, 3 runs (4 atoms, 588 k-points): from 14 s (bands at 1,128 k-points) to 17 s (bands at 1,413 k-points) on 16 vCPUs (AMD EPYC), summing to 47 s.", "BoltzTraP2, band interpolation and Boltzmann transport, 4 runs (4 atoms, 4 bands): from 8 s (170 irreducible k-points) to 62 s (2,827 irreducible k-points) on 4 vCPUs (AMD EPYC), summing to 1.7 min.", "Together these used 27 vCPU-minutes."]}}